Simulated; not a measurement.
{"formula": "Sc6ZnSb2", "space_group": "P-62m", "property": "magnetic ordering temperature, exchange couplings and magnons", "method": {"name": "r²SCAN linear response, with a classical Monte Carlo", "program": "The DFT code and UppASD 6.0.2"}, "notes": ["The spins are turned slightly, with all the electrons free to relax, and the energy is mapped on E = −Σ J e·e over pairs of unit vectors, so a positive J favours parallel spins.", "The Curie–Weiss temperature is much rougher than an ordering temperature, and can have the wrong sign where couplings compete.", "A coupling's neighbours are the number of such pairs that an atom of its first site has, on average.", "An element's sites are numbered as they come in the structure.", "The values leave out spin–orbit coupling.", "The remaining notes are on the crystal's structure and ground state.", "r²SCAN can give a metal moments that are too large, or that the real one lacks, and can choose the wrong order."], "caution": "Some of these results are doubtful; see the notes after them.", "values": {"curie_temperature_K": 602, "mean_field_temperature_K": 877, "curie_weiss_temperature_K": 864, "model_keeps_the_order": true, "magnon_bandwidth_meV": 849, "mean_spins_with_what_they_induce_μB": {"Sc1": 1.09, "Sc2": 0.95}, "chief_couplings": [{"pair": "Sc2–Sc2", "distance_Å": 3.17, "neighbours": 2, "J_meV": 20.8}, {"pair": "Sc2–Sc2", "distance_Å": 4.09, "neighbours": 2, "J_meV": -5.1}, {"pair": "Sc2–Sc2", "distance_Å": 6.56, "neighbours": 8, "J_meV": -3.2}, {"pair": "Sc1–Sc2", "distance_Å": 3.38, "neighbours": 6, "J_meV": 33.4}, {"pair": "Sc1–Sc2", "distance_Å": 5.66, "neighbours": 4, "J_meV": 4.4}, {"pair": "Sc1–Sc1", "distance_Å": 4.01, "neighbours": 4, "J_meV": 8.7}, {"pair": "Sc1–Sc1", "distance_Å": 4.09, "neighbours": 2, "J_meV": -1.0}, {"pair": "Sc1–Sc1", "distance_Å": 7.62, "neighbours": 2, "J_meV": 5.1}, {"pair": "Sc1–Sc1", "distance_Å": 7.62, "neighbours": 4, "J_meV": -0.8}]}, "structure": {"cell": {"a": 7.624, "c": 4.086}, "sites": [["Sc", "3f", 0.4059, 0, 0], ["Sc", "3g", 0.7598, 0, 0.5], ["Zn", "1a", 0, 0, 0], ["Sb", "2d", "1/3", "2/3", 0.5]], "relaxed_in": "r²SCAN", "starting_structure": "a calculated one from the Alexandria database"}, "ground_state": {"method": "r²SCAN", "program": "dft", "energy_above_hull_meV_per_atom": 22, "magnetic_order": "ferromagnetic"}, "notes_on_the_results": {"notes": ["In this calculation it is a metal. The moments on Zn (0.14 μB) and Sb (0.22 μB) count as induced, and not as spins. Induced moments are by Hirshfeld's partitioning.", "All of one atom's couplings add up to: Sc1 +216, Sc2 +237 meV. The model fades them out between 12 and 24 Å, and each sum is of the faded ones, though the chief couplings are given whole.", "In the model this order is stable against every small turn, so no spiral, canting or other order lies lower.", "Moments this small change their size as they turn, which the model leaves out, so the temperatures may be wrong by a factor of two or more.", "The magnons are from linear spin-wave theory without anisotropy, and the stiffness D of ħω = Dq² is 515 meV Å², the geometric mean of three principal values that run from 300 to 670. That is an exchange stiffness A of 6.1 pJ/m. But the long waves depend too much on distant couplings for that to be given as a value. The higher magnons would be broadened by the electrons' spin flips. The model holds these small moments at a fixed size, so its magnons may be far off.", "The response is on a k-mesh of 588 points, with a smearing of 0.1 eV.", "A metal's distant couplings converge slowly. In our test on 142 metals of up to 16 atoms, by the force theorem, a k-mesh 1.5 times as fine, with the couplings faded out by 36 Å, changed the mean-field temperature by a median 1%. It changed those stiffnesses and magnon speeds that we would give as values by a median 3%, and one in ten by over 14%, and it reversed the order's stability against small turns in 9 of the metals."]}, "run_times": {"this_property": ["r²SCAN single point (9 atoms, 112 k-points, spin-polarised, light settings): 19 s on 4 vCPUs (AMD EPYC).", "r²SCAN single point with exchange couplings (9 atoms, 588 k-points, spin-polarised): 35 min on 8 vCPUs (Intel Xeon).", "UppASD, classical Heisenberg Monte Carlo temperature scan with the model's ground state and spin waves (6 spins and 5,112 couplings per cell, supercells of some thousands of spins): 7.5 min on 4 vCPUs (AMD EPYC).", "Together these used 5.2 vCPU-hours."]}}